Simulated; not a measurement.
{"series": "ZrI4*, on the clean faces of conductors", "what_changes": "the face", "about": "These values are gathered from the members' own records, and the series may have further members that aren't given here. A pair of members is compared in the methods that have both. The methods disagree on it if two put it in opposite orders, each by more than any stated margin, and it's otherwise too close to tell if one is within that margin. Signs are counted likewise. A percentage is null where the mean size is within the margin. Agreement between methods doesn't show that they're right.", "quantities": [{"quantity": "the energy of ZrI4(g) → ZrI4*, in eV", "methods_and_checks": ["Plane-wave PAW DFT. rev-vdW-DF2 made the structures and vibrations, from starts that learned potentials proposed, and r²SCAN+rVV10, optB88-vdW and RPBE are single points on those structures. optB88-vdW is close kin to rev-vdW-DF2, so their agreement shows little, and RPBE has no dispersion, so it binds large fragments too weakly. A star marks what is adsorbed. Each fragment is alone in its cell on a clean face, where a film that grows is crowded and rough. Energies are electronic, with no zero-point energy unless they say so. Against 9 binding energies of H, O and small molecules on Ru, Rh and Ir, derived from measurements, the mean absolute error was 0.33 eV (29% of the mean size) in rev-vdW-DF2, 0.49 (43%) in r²SCAN+rVV10, 0.33 (29%) in optB88-vdW and 0.29 (25%) in RPBE. In rev-vdW-DF2, all of them were too strong. RPBE's error is mostly that of NH₃ and two alkanes, which it binds too weakly or not at all. In rev-vdW-DF2, 7 differences between them of over 0.2 eV (0.61 on average) were 25% off, and 100% had the right sign. So rev-vdW-DF2 missed our pass mark (0.2 eV and 25%, with differences under 50% off and 85% right in sign). Trends between faces are barely tested. No measured case had a halogen, a precursor or a large ligand, or was on Mo or a compound. In all 26 whole reactions that were checked against tabulated enthalpies (of metal halides, carbonyls and RuO₄), all four methods put the way from the gaseous precursor to the film too far uphill, by a mean 1.6 to 1.9 eV a molecule (47% to 57% of the mean size). Their spread doesn't show this error, and how it's shared among the steps is unknown."], "members": [{"member": "D0₂₃-ZrAl₃(110)", "rev-vdW-DF2": -2.77, "r²SCAN+rVV10": -2.88, "optB88-vdW": -2.72, "RPBE": -1.27}, {"member": "ZrSi₂(021)", "note": "In DFT 1 of its 5 starts didn't stay whole, and the lowest of those became ZrI3* + I*, so this minimum may be a high and short-lived one, whose energy is no guide to how strongly the face binds it.", "rev-vdW-DF2": -2.29, "r²SCAN+rVV10": -2.35, "optB88-vdW": -2.26, "RPBE": -0.61}], "agreement": {"margin": 0.05, "all methods but RPBE": {"on_each_member's_sign": {"agree": 2, "disagree": 0}, "on_each_pair's_order": {"agree": 1, "disagree": 0}}, "all methods": {"on_each_member's_sign": {"agree": 2, "disagree": 0}, "on_each_pair's_order": {"agree": 1, "disagree": 0}}, "r²SCAN+rVV10 against rev-vdW-DF2": {"on_each_member's_sign": {"agree": 2, "disagree": 0}, "on_each_pair's_order": {"agree": 1, "disagree": 0}, "mean_difference": -0.085, "mean_absolute_difference_as_percent_of_the_mean_size": 3.4, "mean_absolute_difference_in_changes_between_members_as_percent_of_their_mean_size": 10.4}, "optB88-vdW against rev-vdW-DF2": {"on_each_member's_sign": {"agree": 2, "disagree": 0}, "on_each_pair's_order": {"agree": 1, "disagree": 0}, "mean_difference": 0.04, "mean_absolute_difference_as_percent_of_the_mean_size": 1.6, "mean_absolute_difference_in_changes_between_members_as_percent_of_their_mean_size": 4.2}, "RPBE against rev-vdW-DF2": {"on_each_member's_sign": {"agree": 2, "disagree": 0}, "on_each_pair's_order": {"agree": 1, "disagree": 0}, "mean_difference": 1.59, "mean_absolute_difference_as_percent_of_the_mean_size": 62.8, "mean_absolute_difference_in_changes_between_members_as_percent_of_their_mean_size": 37.5}}}]}